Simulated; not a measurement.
{"formula": "Na8Bi2Se", "space_group": "Immm", "property": "effective masses", "method": {"name": "r²SCAN+rVV10 without spin–orbit coupling or phonons, as the bare bands' conductivity masses, averaged over each edge's carriers at 300 K", "program": "The DFT code and BoltzTraP2 26.3.1", "known_error": "In our tests on two lead chalcogenides, of whose gaps spin–orbit coupling takes much, masses without it were about four times the measured ones or more."}, "notes": ["A carrier's mass is the harmonic mean over directions.", "The distance to the next band is the least at one k-point, among the states within 0.1 eV of the edge.", "Coordinates of k are in the reciprocal axes of the conventional cell.", "The remaining notes are on the crystal's structure and ground state.", "Without spin–orbit coupling, the gap in r²SCAN+rVV10 of a compound of Pb, Bi or Po can be far wider than the real one, as it is in PbTe and Bi₂Te₃.", "With spin–orbit coupling a gap in r²SCAN+rVV10 is usually too narrow, so it needn't be nearer the real one than the gap without."], "caution": "Some of these results are doubtful; see the notes after them.", "structure": {"cell": {"a": 5.337, "b": 6.979, "c": 16.182}, "sites": [["Na", "4g", 0, 0.2559, 0], ["Na", "4i", 0, 0, 0.2007], ["Na", "8l", 0, 0.2453, 0.3611], ["Bi", "4j", 0.5, 0, 0.3251], ["Se", "2b", 0, 0.5, 0.5]], "relaxed_in": "r²SCAN+rVV10", "starting_structure": "a calculated one from the Alexandria database"}, "values": {"electron_mass_mₑ": 0.087, "electron_masses_by_direction_mₑ": {"along a": 0.076, "along b": 0.078, "along c": 0.12}, "electron_density_of_states_mass_mₑ": 0.08, "effective_density_of_conduction_states_at_300_K_per_cm3": 5.7e+17, "conduction_bottom_at": "Γ", "distance_to_the_next_conduction_band_eV": 1.71, "hole_mass_mₑ": 0.58, "hole_masses_by_direction_mₑ": {"along a": 0.23, "along b": 1.5, "along c": 6.2}, "hole_density_of_states_mass_mₑ": 1.2, "effective_density_of_valence_states_at_300_K_per_cm3": 3.3e+19, "valence_top_at": "zone-boundary point k = (0, 0, 1)", "distance_to_the_next_valence_band_eV": 0.19}, "ground_state": {"method": "r²SCAN+rVV10", "program": "dft", "energy_above_hull_meV_per_atom": 31, "magnetic_order": "none"}, "notes_on_the_results": {"notes": ["Spin–orbit coupling, which is left out, takes much of HSE06's gap, so the real masses may be far from these, and even several times lighter.", "With spin–orbit coupling HSE06 leaves little or no gap, so the real crystal may be a semimetal without these band edges."]}, "run_times": {"this_property": ["r²SCAN+rVV10 single point with band energies, 6 runs (11 atoms, 72 k-points): from 7 s (bands at 249 k-points) to 35 s (bands at 320 k-points) on 16 vCPUs, summing to 2.1 min.", "BoltzTraP2, band interpolation and Boltzmann transport (11 atoms, 4 bands, 671 irreducible k-points): 21 s on 4 vCPUs (AMD EPYC).", "Together these used 35 vCPU-minutes."]}}